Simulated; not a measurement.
{"formula": "CrTiVO6", "space_group": "P4_2nm", "property": "infrared spectrum", "method": {"name": "r²SCAN+U (U = 1 eV on Cr, 1.4 eV on Ti and 1 eV on V), from the harmonic vibrations at Γ and the Born charges, with those charges from Berry phases, and with the electronic permittivity in HSE06", "program": "dft", "known_error": "In our tests of r²SCAN on 200 measured infrared and Raman lines of 41 crystals, half of the frequencies were within 1.6% and nine in ten within 7%, soft ones worst, but no intensity was compared with a measurement; none of those tests was on a magnet."}, "notes": ["In our tests HSE06's electronic permittivity was 5% below the measured one in MnO, and 7 to 25% below PBEsol+U's in four oxides.", "By symmetry, the optical modes are 3B1 + 9B2, seen in Raman spectra alone; 8A1 + 14E, seen in both Raman and infrared spectra; and 3A2, seen in neither.", "Only a few kinds of bond are examined in naming a mode's motion, so it may also stretch others.", "The lines are at their harmonic, transverse frequencies, and a negative one is imaginary. Stability away from Γ wasn't calculated. Intensities are areas, averaged over directions and for a mole of the formula as it's written. A relative one has the largest as 100, and is null where symmetry forbids the line. Brackets give the direction of the field that is absorbed. Only the main shares of the kinetic energy are given.", "The remaining notes are on the crystal's structure and ground state.", "In our tests on oxides, the gap in r²SCAN with a U missed measured ones by 0.5 eV on average, and was about as often too wide as too narrow.", "r²SCAN+U can choose the wrong magnetic order, or give one to a crystal that really has none."], "caution": "Some of these results are doubtful; see the notes after them.", "structure": {"cell": {"a": 4.545, "c": 8.716}, "sites": [["Cr", "2a", 0, 0, 0], ["Ti", "2a", 0, 0, 0.3275], ["V", "2a", 0, 0, 0.6636], ["O", "4c", 0.1932, 0.1932, 0.511], ["O", "4c", 0.1927, 0.1927, 0.8279], ["O", "4c", 0.2019, 0.2019, 0.1706]], "relaxed_in": "r²SCAN+U (U = 1 eV on Cr, 1.4 eV on Ti and 1 eV on V)", "starting_structure": "a calculated one from the Alexandria database"}, "values": {"infrared_active_lines": 22, "strongest_line_cm-1": null, "as_calculated_for_the_unstable_structure": {"strongest_line_cm-1": 231, "its_intensity_km_per_mol": 6776, "total_intensity_km_per_mol": 20070, "highest_polar_longitudinal_frequency_cm-1": 807, "lines": [{"frequency_cm-1": -149, "symmetry": "E (⊥ c)", "relative_intensity": 1, "raman_active": true, "kinetic_energy": "V 49%, Ti 44%"}, {"frequency_cm-1": 148, "symmetry": "B1", "relative_intensity": null, "raman_active": true, "kinetic_energy": "O 100%"}, {"frequency_cm-1": 154, "symmetry": "E (⊥ c)", "relative_intensity": 93, "raman_active": true, "kinetic_energy": "O 33%, Cr 23%, V 22%"}, {"frequency_cm-1": 195, "symmetry": "B2", "relative_intensity": null, "raman_active": true, "kinetic_energy": "Ti 37%, Cr 30%, V 27%"}, {"frequency_cm-1": 196, "symmetry": "E (⊥ c)", "relative_intensity": 20, "raman_active": true, "kinetic_energy": "Cr 43%, Ti 28%, O 17%"}, {"frequency_cm-1": 223, "symmetry": "A2", "relative_intensity": null, "raman_active": false, "kinetic_energy": "O 100%"}, {"frequency_cm-1": 231, "symmetry": "A1 (∥ c)", "relative_intensity": 100, "raman_active": true, "kinetic_energy": "O 54%, Ti 23%, V 23%", "motion": "stretches V–O and Ti–O"}, {"frequency_cm-1": 260, "symmetry": "E (⊥ c)", "relative_intensity": 0, "raman_active": true, "kinetic_energy": "O 97%"}, {"frequency_cm-1": 262, "symmetry": "A2", "relative_intensity": null, "raman_active": false, "kinetic_energy": "O 100%"}, {"frequency_cm-1": 296, "symmetry": "E (⊥ c)", "relative_intensity": 7, "raman_active": true, "kinetic_energy": "Ti 37%, V 27%, O 27%"}, {"frequency_cm-1": 327, "symmetry": "E (⊥ c)", "relative_intensity": 11, "raman_active": true, "kinetic_energy": "Cr 54%, O 30%"}, {"frequency_cm-1": 331, "symmetry": "B2", "relative_intensity": null, "raman_active": true, "kinetic_energy": "V 46%, O 32%, Cr 20%"}, {"frequency_cm-1": 340, "symmetry": "E (⊥ c)", "relative_intensity": 2, "raman_active": true, "kinetic_energy": "O 85%"}, {"frequency_cm-1": 360, "symmetry": "B2", "relative_intensity": null, "raman_active": true, "kinetic_energy": "Ti 40%, O 30%, Cr 28%"}, {"frequency_cm-1": 366, "symmetry": "B1", "relative_intensity": null, "raman_active": true, "kinetic_energy": "O 100%"}, {"frequency_cm-1": 385, "symmetry": "E (⊥ c)", "relative_intensity": 1, "raman_active": true, "kinetic_energy": "O 42%, V 24%, Cr 19%"}, {"frequency_cm-1": 394, "symmetry": "A1 (∥ c)", "relative_intensity": 3, "raman_active": true, "kinetic_energy": "Ti 50%, Cr 26%, V 18%"}, {"frequency_cm-1": 397, "symmetry": "E (⊥ c)", "relative_intensity": 0, "raman_active": true, "kinetic_energy": "O 92%", "motion": "stretches Ti–O"}, {"frequency_cm-1": 406, "symmetry": "A1 (∥ c)", "relative_intensity": 3, "raman_active": true, "kinetic_energy": "Cr 49%, V 36%"}, {"frequency_cm-1": 415, "symmetry": "B1", "relative_intensity": null, "raman_active": true, "kinetic_energy": "O 100%"}, {"frequency_cm-1": 429, "symmetry": "E (⊥ c)", "relative_intensity": 2, "raman_active": true, "kinetic_energy": "O 84%", "motion": "stretches V–O"}, {"frequency_cm-1": 440, "symmetry": "B2", "relative_intensity": null, "raman_active": true, "kinetic_energy": "O 92%"}, {"frequency_cm-1": 449, "symmetry": "A2", "relative_intensity": null, "raman_active": false, "kinetic_energy": "O 100%"}, {"frequency_cm-1": 484, "symmetry": "E (⊥ c)", "relative_intensity": 6, "raman_active": true, "kinetic_energy": "O 88%"}, {"frequency_cm-1": 513, "symmetry": "E (⊥ c)", "relative_intensity": 0, "raman_active": true, "kinetic_energy": "O 97%"}, {"frequency_cm-1": 516, "symmetry": "A1 (∥ c)", "relative_intensity": 0, "raman_active": true, "kinetic_energy": "O 98%"}, {"frequency_cm-1": 531, "symmetry": "B2", "relative_intensity": null, "raman_active": true, "kinetic_energy": "O 99%", "motion": "stretches V–O and Ti–O"}, {"frequency_cm-1": 533, "symmetry": "A1 (∥ c)", "relative_intensity": 0, "raman_active": true, "kinetic_energy": "O 95%"}, {"frequency_cm-1": 544, "symmetry": "E (⊥ c)", "relative_intensity": 0, "raman_active": true, "kinetic_energy": "O 92%", "motion": "stretches V–O"}, {"frequency_cm-1": 567, "symmetry": "E (⊥ c)", "relative_intensity": 42, "raman_active": true, "kinetic_energy": "O 74%"}, {"frequency_cm-1": 582, "symmetry": "B2", "relative_intensity": null, "raman_active": true, "kinetic_energy": "O 90%"}, {"frequency_cm-1": 599, "symmetry": "A1 (∥ c)", "relative_intensity": 0, "raman_active": true, "kinetic_energy": "O 99%"}, {"frequency_cm-1": 658, "symmetry": "B2", "relative_intensity": null, "raman_active": true, "kinetic_energy": "O 75%", "motion": "stretches Ti–O"}, {"frequency_cm-1": 689, "symmetry": "A1 (∥ c)", "relative_intensity": 3, "raman_active": true, "kinetic_energy": "O 98%"}, {"frequency_cm-1": 740, "symmetry": "B2", "relative_intensity": null, "raman_active": true, "kinetic_energy": "O 81%", "motion": "stretches V–O"}, {"frequency_cm-1": 771, "symmetry": "A1 (∥ c)", "relative_intensity": 0, "raman_active": true, "kinetic_energy": "O 99%", "motion": "stretches V–O and Ti–O"}, {"frequency_cm-1": 806, "symmetry": "B2", "relative_intensity": null, "raman_active": true, "kinetic_energy": "O 93%", "motion": "stretches Ti–O and V–O"}]}}, "ground_state": {"method": "r²SCAN+U", "program": "dft", "energy_above_hull_meV_per_atom": 52, "magnetic_order": "ferromagnetic"}, "notes_on_the_results": {"notes": ["The second strongest line, at 154 cm⁻¹, is 93% as strong as the strongest, so a small error could make them change places. No line or strength counts as a value, since the structure is unstable.", "The Born charges, as means over directions and each element's atoms, are 3.30 for Cr, 6.67 for Ti, 8.11 for V and −3.01 for O. A line's dipole needn't follow from the mean Born charges, since their principal values run from 2.32 to 4.19 for Cr, from 5.08 to 7.52 for Ti and from −5.33 to −1.13 for O.", "An imaginary frequency means that in r²SCAN+U the crystal would distort along that vibration. Moving the atoms along the vibration at 149i cm⁻¹ would lower the space group to Cm or Pc, or further, depending on how its components are combined."]}, "run_times": {"this_property": ["r²SCAN+U finite-difference Γ-point phonons with their ground state (18 atoms, 128 k-points, spin-polarised): 3.3 min on 16 vCPUs (AMD EPYC).", "r²SCAN+U single point with Berry-phase polarisation, 22 runs (18 atoms, 320 k-points, spin-polarised): 21 s to 1.8 min each on 16 vCPUs, summing to 16 min.", "HSE06 single point (18 atoms, 75 k-points, spin-polarised): 72 s on 16 vCPUs (Intel Xeon).", "HSE06 DFPT permittivity and Born charges with their ground state (18 atoms, 75 k-points, further k-points of its own for the field's response, spin-polarised): 9.9 min on 32 vCPUs (Intel Xeon).", "Together these used 11 vCPU-hours."]}}